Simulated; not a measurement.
{"formula": "ZnP", "space_group": "Pbca", "property": "effective masses", "method": {"name": "r²SCAN without spin–orbit coupling or phonons, as the bare bands' conductivity masses, averaged over each edge's carriers at 300 K", "program": "The DFT code and BoltzTraP2 26.3.1", "known_error": "In our tests against HSE06 with spin–orbit coupling, r²SCAN's mean masses were 8% off for the electrons of 12 semiconductors and 13% off for the holes of nine, which were mostly too light."}, "notes": ["A carrier's mass is the harmonic mean over directions.", "The distance to the next band is the least at one k-point, among the states within 0.1 eV of the edge.", "Coordinates of k are in the reciprocal axes of the conventional cell."], "values": {"electron_mass_mₑ": 0.31, "electron_masses_by_direction_mₑ": {"along b": 0.28, "along c": 0.32, "along a": 0.36}, "electron_density_of_states_mass_mₑ": 1.2, "effective_density_of_conduction_states_at_300_K_per_cm3": 3.3e+19, "conduction_bottom_at": "near k = (0, 0, 0.4)", "distance_to_the_next_conduction_band_eV": 0.09, "hole_mass_mₑ": 0.4, "hole_masses_by_direction_mₑ": {"along c": 0.27, "along a": 0.38, "along b": 0.88}, "hole_density_of_states_mass_mₑ": 0.85, "effective_density_of_valence_states_at_300_K_per_cm3": 1.9e+19, "valence_top_at": "near k = (0.44, 0.01, 0)", "distance_to_the_next_valence_band_eV": 0.0}, "structure": {"cell": {"a": 5.404, "b": 6.97, "c": 7.292}, "sites": [["Zn", "8c", 0.0305, 0.1186, 0.1359], ["P", "8c", 0.1309, 0.5675, 0.9052]], "relaxed_in": "r²SCAN", "starting_structure": "a calculated one, made by putting other elements into a structure from the Materials Project or the Crystallography Open Database and relaxing it with the learned potential PET-OMat"}, "ground_state": {"method": "r²SCAN", "program": "dft", "energy_above_hull_meV_per_atom": 43, "magnetic_order": "none"}, "notes_on_the_results": {"notes": ["The remaining notes are on the crystal's structure and ground state.", "At its size, the gap in r²SCAN is typically 20 to 40% too narrow, by our tests, and can be under half the real one."]}, "run_times": {"this_property": ["r²SCAN single point with band energies, 6 runs (16 atoms, 48 k-points): from 7 s (bands at 45 k-points) to 17 s (bands at 320 k-points) on 16 vCPUs (AMD EPYC), summing to 79 s.", "r²SCAN single point with band energies (16 atoms, 48 k-points, bands at 2 k-points): 10 s on 4 vCPUs (AMD EPYC).", "BoltzTraP2, band interpolation and Boltzmann transport (16 atoms, 6 bands, 767 irreducible k-points): 20 s on 4 vCPUs (AMD EPYC).", "Together these used 23 vCPU-minutes."]}}